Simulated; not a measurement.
{"material": "amorphous Si₅₀Al₃₇Ca₁₃ oxide", "family": "silicate glasses and oxynitrides", "design": {"base": "Si", "second": "Al", "second_percent": 37, "third": "Ca", "third_percent": 13, "fourth": null, "fourth_percent": 0, "nitrogen": 0}, "nominal_atomic_percent": {"Al": 13.78, "Ca": 4.84, "O": 62.76, "Si": 18.62}, "method": "The learned potential PET-MAD-S 1.6 cooled 6 melts of about 102 atoms (starting temperature 3800 to 4100 K) at 84 to 91 K/ps, with its pressure corrected to DFT's, to 45% of their starting temperature, and then to 300 K in a few ps. r²SCAN+rVV10 then relaxed each glass's atoms and volume at 0 K. Springs kept the hot anions from pairing. So fast a quench leaves more disorder than a real glass has, and the composition may really crystallise or unmix. VASP then calculated the cells in r²SCAN+rVV10 at one k-point, without spin. A cell counts as relaxed if no force is over 0.15 eV/Å. A learned potential proposes how the ions follow a strain or a field, and directions in which it slides are pinned. That can leave one cell's modulus a fifth too high. The moduli are Voigt's averages, an upper bound. Neighbours are counted within 1.32 times the cation's usual distance to its three nearest anions, and their means are over the cations. The mean bond length averages each kind of bond's median. The formation energy is from the elements' crystals and molecules, whose runs had their own cutoff and k-meshes, with no correction. The electrons' responses are plain r²SCAN's. The spectrum is of independent electrons on a finer mesh, with the empty bands raised by HSE06's shift. Tauc's line is fitted where α is 30,000 to 200,000 per cm, and no gap is given where it ends well below the cells' lowest transitions. The index is at 633 nm, from ε∞ in a finite field, with that spectrum's dispersion.", "check_against_measurements": {"summary": "Against measurements on dense films and bulk glasses of oxides and oxynitrides, this method's mean error, and its root-mean-square error in a change, were: density 1% low and 5% (45 cases); Young's modulus 18% low and 21% (29 cases); index 1% high and 3% (34 cases); dielectric constant κ 3% low and 37% (76 cases); Tauc gap 13% low and 23% (31 cases, and 1 with no value). Over amorphous materials of all sorts, they were 1% high and 2% for 50 bond lengths, and 1% high and 13% for 53 coordination numbers. No formation energy or thermal conductivity was compared.", "properties": {"density": {"bar": "met", "least_change_taken_as_resolved": "12%"}, "Young's modulus": {"bar": "missed, with an error in a change of 21% (23% among films), against a bar of 11% and 64% for predicting no change", "least_change_taken_as_resolved": "26%"}, "refractive index": {"bar": "missed, with an error in a change of 4.1% among films, against a bar of 3.5% and 19% for predicting no change", "least_change_taken_as_resolved": "7%"}, "dielectric constant κ": {"bar": "missed, with an error in a change of 37% (45% among films), against a bar of 15% and 90% for predicting no change", "least_change_taken_as_resolved": "45%"}, "Tauc gap": {"bar": "missed, with an error in a change of 23%, against a bar of 9% and 39% for predicting no change", "least_change_taken_as_resolved": "26%"}, "mean bond length": {"bar": "missed, with an error in a change of 2.7% among films, against a bar of 2% and 22% for predicting no change", "least_change_taken_as_resolved": "4%"}, "mean coordination number": {"bar": "missed, with an error in a change of 13% (15% among films), against a bar of 10% and 69% for predicting no change", "least_change_taken_as_resolved": "17%"}}}, "density_g_per_cm3": {"mean": 2.648, "standard_error": 0.021, "cells": 6}, "youngs_modulus_gpa": {"mean": 82.991, "standard_error": 3.296, "cells": 6}, "refractive_index": {"mean": 1.578, "standard_error": 0.004, "cells": 4}, "static_dielectric_constant": {"mean": 6.54, "standard_error": 0.071, "cells": 4}, "tauc_gap_ev": {"mean": 6.476, "standard_error": 0.016, "cells": 4}, "mean_coordination": {"mean": 4.412, "standard_error": 0.015, "cells": 6}, "mean_bond_length_angstrom": {"mean": 1.838, "standard_error": 0.003, "cells": 6}, "formation_energy_ev_per_atom": {"mean": -3.11, "standard_error": 0.003, "cells": 6}, "reuss_lower_bound_on_youngs_modulus_gpa": 73.384, "neighbours": {"Al": {"O": {"number": 4.262, "median_distance_angstrom": 1.773}}, "Ca": {"O": {"number": 6.367, "median_distance_angstrom": 2.468}}, "O": {"Al": {"number": 0.932, "median_distance_angstrom": 1.773}, "Ca": {"number": 0.497, "median_distance_angstrom": 2.468}, "Si": {"number": 1.19, "median_distance_angstrom": 1.625}}, "Si": {"O": {"number": 4.009, "median_distance_angstrom": 1.625}}}, "spectrum": {"note": "Near and below the gap it includes the defect states that so fast a quench leaves.", "photon_energy_ev": [5.5, 6.0, 6.5, 7.0, 7.5, 8.0, 8.5, 9.0, 9.5], "epsilon_2": [0.0, 0.01, 0.038, 0.098, 0.216, 0.413, 0.684, 0.997, 1.326]}, "notes_on_the_results": {"remarks": ["HSE06's highest filled and lowest empty levels at Γ, which may be a defect's, lie 5.65, 5.68, 5.58, 5.49 eV apart in the cells. It puts the six levels on each side of the gap 1.17 eV further apart, on average, than r²SCAN does.", "Tauc's line is fitted to the cells' mean r²SCAN spectrum of independent electrons, raised by that much, where α is 30,000 to 200,000 cm⁻¹. α first reaches 10,000 cm⁻¹ at 6.65 eV and 100,000 cm⁻¹ at 8.10 eV.", "The cells' own indices are 1.586, 1.571, 1.569, 1.584, and those cells' mean density is 2.671 g/cm³."]}, "run_times": ["melt and quench on the learned potential PET-MAD-S 1.6 (with VASP's single points, to correct its pressure), 6 runs (102 atoms): 2,976 to 5,882 s each on 4 vCPUs (AMD EPYC, Intel Xeon).", "r²SCAN+rVV10 relaxation in VASP, 6 runs (102 atoms): 381 to 590 s each on 16 vCPUs (AMD EPYC).", "r²SCAN response to a field in VASP, 4 runs (102 atoms): 789 to 1,670 s each on 16 vCPUs (AMD EPYC, Intel Xeon).", "r²SCAN+rVV10 force constants in VASP, 4 runs (102 atoms): 416 to 805 s each on 16 vCPUs (AMD EPYC, Intel Xeon).", "r²SCAN+rVV10 elastic constants in VASP, 6 runs (102 atoms): 667 to 1,109 s each on 16 vCPUs (AMD EPYC, Intel Xeon).", "HSE06 levels in VASP, 4 runs (102 atoms): 122 to 230 s each on 16 vCPUs (AMD EPYC, Intel Xeon).", "r²SCAN optical spectrum in VASP, 4 runs (102 atoms): 314 to 631 s each on 16 vCPUs (AMD EPYC, Intel Xeon).", "r²SCAN response to a field in VASP (again, by damped steps, as the Born charges had missed their sum rule) (102 atoms): 2,057 s on 16 vCPUs (AMD EPYC)."]}